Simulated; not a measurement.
{"series": "Al0.75Sc0.25N with n Gd on cation sites, in a cell of 48 formula units, stress-free", "what_changes": "the number n", "about": "These values are gathered from the members' own records, and the series may have further members that aren't given here. A pair of members is compared in the methods that have both. The methods disagree on it if two put it in opposite orders, each by more than any stated margin, and it's otherwise too close to tell if one is within that margin. Signs are counted likewise. A percentage is null where the mean size is within the margin. Agreement between methods doesn't show that they're right.", "quantities": [{"quantity": "the rock salt phase's energy over the wurtzite phase's, in meV per formula unit", "methods_and_checks": ["DFT, from structures that the learned potential PET-MAD proposed. Each semilocal functional has its own relaxations, and any other method is a single point on those of r²SCAN+rVV10. Rock salt's cations are always quasi-random. The nearest checks against measurements follow, for r²SCAN+rVV10. The dopant's share past which rock salt is lower than wurtzite, against where it first appears in films: 33% off on 4 values (mark 25%). This missed our marks. It's 49% against 35 to 40% in AlScN, 37% against 58% in ZnMgO, and 19% against 30% in AlCrN."], "members": [{"member": "n = 0 (Al36Sc12N48)", "r²SCAN+rVV10": 157.7, "r²SCAN": 202.4, "PBEsol": 74.5, "LDA": 53.4, "HSE06": 160.3}, {"member": "n = 1 (Al35Sc12GdN48)", "r²SCAN+rVV10": 183.3, "r²SCAN": 227.8, "PBEsol": 98.9, "LDA": 79.7, "HSE06": 187.5}, {"member": "n = 2 (Al34Sc12Gd2N48)", "r²SCAN+rVV10": 217.8, "r²SCAN": 262.6, "PBEsol": 129.8, "LDA": 112.6, "HSE06": 223.0}, {"member": "n = 4 (Al32Sc12Gd4N48)", "r²SCAN+rVV10": 219.8, "r²SCAN": 264.0, "PBEsol": 136.2, "LDA": 120.2, "HSE06": 229.2}, {"member": "n = 6 (Al30Sc12Gd6N48)", "r²SCAN+rVV10": 212.0, "r²SCAN": 253.0, "PBEsol": 136.5, "LDA": 120.6, "HSE06": 225.0}, {"member": "n = 8 (Al28Sc12Gd8N48)", "r²SCAN+rVV10": 192.2, "r²SCAN": 235.9, "PBEsol": 118.8, "LDA": 102.5, "HSE06": 210.0}], "agreement": {"margin": 2.0, "all methods": {"on_each_member's_sign": {"agree": 6, "disagree": 0}, "on_each_pair's_order": {"agree": 12, "disagree": 1, "too_close_to_tell": 2}}, "r²SCAN against r²SCAN+rVV10": {"on_each_member's_sign": {"agree": 6, "disagree": 0}, "on_each_pair's_order": {"agree": 14, "disagree": 0, "too_close_to_tell": 1}, "mean_difference": 43.8, "mean_absolute_difference_as_percent_of_the_mean_size": 22.2, "mean_absolute_difference_in_changes_between_members_as_percent_of_their_mean_size": 5.1}, "PBEsol against r²SCAN+rVV10": {"on_each_member's_sign": {"agree": 6, "disagree": 0}, "on_each_pair's_order": {"agree": 12, "disagree": 1, "too_close_to_tell": 2}, "mean_difference": -81.4, "mean_absolute_difference_as_percent_of_the_mean_size": 41.3, "mean_absolute_difference_in_changes_between_members_as_percent_of_their_mean_size": 23.1}, "LDA against r²SCAN+rVV10": {"on_each_member's_sign": {"agree": 6, "disagree": 0}, "on_each_pair's_order": {"agree": 12, "disagree": 1, "too_close_to_tell": 2}, "mean_difference": -99.0, "mean_absolute_difference_as_percent_of_the_mean_size": 50.2, "mean_absolute_difference_in_changes_between_members_as_percent_of_their_mean_size": 27.7}, "HSE06 against r²SCAN+rVV10": {"on_each_member's_sign": {"agree": 6, "disagree": 0}, "on_each_pair's_order": {"agree": 13, "disagree": 0, "too_close_to_tell": 2}, "mean_difference": 8.7, "mean_absolute_difference_as_percent_of_the_mean_size": 4.4, "mean_absolute_difference_in_changes_between_members_as_percent_of_their_mean_size": 24.6}}}, {"quantity": "the wurtzite phase's gap, in eV", "methods_and_checks": ["DFT, from structures that the learned potential PET-MAD proposed. Each semilocal functional has its own relaxations, and any other method is a single point on those of r²SCAN+rVV10. The gap counts a defect's level. The nearest checks against measurements follow. The HSE06 gap, against AlScN, AlBN, AlYN and ZnMgO films: 12% off on 13 values (mark 10%); the changes are 39% off; 7 of 8 go the right way. This missed our marks."], "members": [{"member": "n = 0 (Al36Sc12N48)", "r²SCAN+rVV10": 3.93, "r²SCAN": 3.97, "PBEsol": 3.43, "LDA": 3.4, "HSE06": 4.81}, {"member": "n = 1 (Al35Sc12GdN48)", "r²SCAN+rVV10": 3.9, "r²SCAN": 3.93, "PBEsol": 3.41, "LDA": 3.39, "HSE06": 4.75}, {"member": "n = 2 (Al34Sc12Gd2N48)", "r²SCAN+rVV10": 3.73, "r²SCAN": 3.76, "PBEsol": 3.27, "LDA": 3.24, "HSE06": 4.61}, {"member": "n = 4 (Al32Sc12Gd4N48)", "r²SCAN+rVV10": 3.53, "r²SCAN": 3.56, "PBEsol": 3.08, "LDA": 3.04, "HSE06": 4.38}, {"member": "n = 6 (Al30Sc12Gd6N48)", "r²SCAN+rVV10": 3.42, "r²SCAN": 3.44, "PBEsol": 2.99, "LDA": 2.96, "HSE06": 4.24}, {"member": "n = 8 (Al28Sc12Gd8N48)", "r²SCAN+rVV10": 3.23, "r²SCAN": 3.27, "PBEsol": 2.79, "LDA": 2.77, "HSE06": 4.02}], "agreement": {"margin": 0.03, "all methods": {"on_each_member's_sign": {"agree": 6, "disagree": 0}, "on_each_pair's_order": {"agree": 14, "disagree": 0, "too_close_to_tell": 1}}, "r²SCAN against r²SCAN+rVV10": {"on_each_member's_sign": {"agree": 6, "disagree": 0}, "on_each_pair's_order": {"agree": 14, "disagree": 0, "too_close_to_tell": 1}, "mean_difference": 0.0317, "mean_absolute_difference_as_percent_of_the_mean_size": 0.9, "mean_absolute_difference_in_changes_between_members_as_percent_of_their_mean_size": 2.5}, "PBEsol against r²SCAN+rVV10": {"on_each_member's_sign": {"agree": 6, "disagree": 0}, "on_each_pair's_order": {"agree": 14, "disagree": 0, "too_close_to_tell": 1}, "mean_difference": -0.462, "mean_absolute_difference_as_percent_of_the_mean_size": 12.7, "mean_absolute_difference_in_changes_between_members_as_percent_of_their_mean_size": 9.9}, "LDA against r²SCAN+rVV10": {"on_each_member's_sign": {"agree": 6, "disagree": 0}, "on_each_pair's_order": {"agree": 14, "disagree": 0, "too_close_to_tell": 1}, "mean_difference": -0.49, "mean_absolute_difference_as_percent_of_the_mean_size": 13.5, "mean_absolute_difference_in_changes_between_members_as_percent_of_their_mean_size": 9.7}, "HSE06 against r²SCAN+rVV10": {"on_each_member's_sign": {"agree": 6, "disagree": 0}, "on_each_pair's_order": {"agree": 14, "disagree": 0, "too_close_to_tell": 1}, "mean_difference": 0.845, "mean_absolute_difference_as_percent_of_the_mean_size": 23.3, "mean_absolute_difference_in_changes_between_members_as_percent_of_their_mean_size": 12.3}}}, {"quantity": "the barrier to uniform reversal by the layered hexagonal structure, in meV per formula unit", "methods_and_checks": ["DFT, from structures that the learned potential PET-MAD proposed. Each semilocal functional has its own relaxations, and any other method is a single point on those of r²SCAN+rVV10. A barrier is its top over the starting state, so it leaves out the larger climb from any lower structure on the way. Barriers have no measured values. The nearest checks against measurements follow, for r²SCAN+rVV10. The steepest slope of a uniform reversal's energy against its polarisation, in stress-free cells, against alloy films' coercive fields: 4.0 times as large on 9 values (mark 50%). This missed our marks. In clamped AlScN it's 6 times. Films switch by nuclei and moving walls. That slope's relative changes, against those of coercive fields: the changes are 39% off; 12 of 14 go the right way. This met our marks."], "members": [{"member": "n = 0 (Al36Sc12N48)", "r²SCAN+rVV10": 117.4, "r²SCAN": 126.8, "PBEsol": 85.4, "LDA": 79.8, "HSE06": 115.3}, {"member": "n = 1 (Al35Sc12GdN48)", "r²SCAN+rVV10": 128.0, "r²SCAN": 137.4, "PBEsol": 93.8, "LDA": 88.7, "HSE06": 125.8}, {"member": "n = 2 (Al34Sc12Gd2N48)", "r²SCAN+rVV10": 142.6, "r²SCAN": 152.5, "PBEsol": 103.2, "LDA": 98.4, "HSE06": 139.1}, {"member": "n = 4 (Al32Sc12Gd4N48)", "r²SCAN+rVV10": 141.3, "r²SCAN": 150.6, "PBEsol": 102.9, "LDA": 98.9, "HSE06": 138.4}, {"member": "n = 6 (Al30Sc12Gd6N48)", "r²SCAN+rVV10": 136.0, "r²SCAN": 145.2, "PBEsol": 97.3, "LDA": 93.2, "HSE06": 134.0}, {"member": "n = 8 (Al28Sc12Gd8N48)", "r²SCAN+rVV10": 142.2, "r²SCAN": 151.1, "PBEsol": 103.0, "LDA": 99.3, "HSE06": 139.2}], "agreement": {"margin": 2.0, "all methods": {"on_each_member's_sign": {"agree": 6, "disagree": 0}, "on_each_pair's_order": {"agree": 12, "disagree": 0, "too_close_to_tell": 3}}, "r²SCAN against r²SCAN+rVV10": {"on_each_member's_sign": {"agree": 6, "disagree": 0}, "on_each_pair's_order": {"agree": 12, "disagree": 0, "too_close_to_tell": 3}, "mean_difference": 9.35, "mean_absolute_difference_as_percent_of_the_mean_size": 6.9, "mean_absolute_difference_in_changes_between_members_as_percent_of_their_mean_size": 3.3}, "PBEsol against r²SCAN+rVV10": {"on_each_member's_sign": {"agree": 6, "disagree": 0}, "on_each_pair's_order": {"agree": 12, "disagree": 0, "too_close_to_tell": 3}, "mean_difference": -37.0, "mean_absolute_difference_as_percent_of_the_mean_size": 27.5, "mean_absolute_difference_in_changes_between_members_as_percent_of_their_mean_size": 30.1}, "LDA against r²SCAN+rVV10": {"on_each_member's_sign": {"agree": 6, "disagree": 0}, "on_each_pair's_order": {"agree": 12, "disagree": 0, "too_close_to_tell": 3}, "mean_difference": -41.5, "mean_absolute_difference_as_percent_of_the_mean_size": 30.9, "mean_absolute_difference_in_changes_between_members_as_percent_of_their_mean_size": 25.4}, "HSE06 against r²SCAN+rVV10": {"on_each_member's_sign": {"agree": 6, "disagree": 0}, "on_each_pair's_order": {"agree": 12, "disagree": 0, "too_close_to_tell": 3}, "mean_difference": -2.62, "mean_absolute_difference_as_percent_of_the_mean_size": 1.9, "mean_absolute_difference_in_changes_between_members_as_percent_of_their_mean_size": 6.3}}}, {"quantity": "the barrier on the lowest free path found, in meV per formula unit", "methods_and_checks": ["DFT, from structures that the learned potential PET-MAD proposed. Each semilocal functional has its own relaxations, and any other method is a single point on those of r²SCAN+rVV10. A barrier is its top over the starting state, so it leaves out the larger climb from any lower structure on the way. On a free path the rows of atoms needn't reverse in step, so its barrier depends on the cell's size. The main method is r²SCAN+rVV10. The other methods have only the saddle that is highest in the main one. Barriers have no measured values. The nearest checks against measurements follow, for r²SCAN+rVV10. The steepest slope of a uniform reversal's energy against its polarisation, in stress-free cells, against alloy films' coercive fields: 4.0 times as large on 9 values (mark 50%). This missed our marks. In clamped AlScN it's 6 times. Films switch by nuclei and moving walls. That slope's relative changes, against those of coercive fields: the changes are 39% off; 12 of 14 go the right way. This met our marks."], "members": [{"member": "n = 0 (Al36Sc12N48)", "r²SCAN+rVV10": 75.2, "r²SCAN": 73.2, "PBEsol": 71.4, "LDA": 73.4, "HSE06": 72.3}, {"member": "n = 1 (Al35Sc12GdN48)", "r²SCAN+rVV10": 74.8, "r²SCAN": 72.5, "PBEsol": 66.9, "LDA": 69.4, "HSE06": 71.3}, {"member": "n = 2 (Al34Sc12Gd2N48)", "r²SCAN+rVV10": 72.1, "r²SCAN": 69.3, "PBEsol": 68.1, "LDA": 71.0, "HSE06": 68.1}, {"member": "n = 4 (Al32Sc12Gd4N48)", "r²SCAN+rVV10": 65.5, "r²SCAN": 62.9, "PBEsol": 61.1, "LDA": 63.8, "HSE06": 60.6}, {"member": "n = 6 (Al30Sc12Gd6N48)", "r²SCAN+rVV10": 49.3, "r²SCAN": 46.0, "PBEsol": 47.6, "LDA": 50.1, "HSE06": 44.6}, {"member": "n = 8 (Al28Sc12Gd8N48)", "r²SCAN+rVV10": 48.6, "r²SCAN": 46.4, "PBEsol": 45.4, "LDA": 47.5, "HSE06": 43.6}], "agreement": {"margin": 2.0, "all methods": {"on_each_member's_sign": {"agree": 6, "disagree": 0}, "on_each_pair's_order": {"agree": 12, "disagree": 0, "too_close_to_tell": 3}}, "r²SCAN against r²SCAN+rVV10": {"on_each_member's_sign": {"agree": 6, "disagree": 0}, "on_each_pair's_order": {"agree": 13, "disagree": 0, "too_close_to_tell": 2}, "mean_difference": -2.53, "mean_absolute_difference_as_percent_of_the_mean_size": 3.9, "mean_absolute_difference_in_changes_between_members_as_percent_of_their_mean_size": 4.0}, "PBEsol against r²SCAN+rVV10": {"on_each_member's_sign": {"agree": 6, "disagree": 0}, "on_each_pair's_order": {"agree": 12, "disagree": 0, "too_close_to_tell": 3}, "mean_difference": -4.17, "mean_absolute_difference_as_percent_of_the_mean_size": 6.5, "mean_absolute_difference_in_changes_between_members_as_percent_of_their_mean_size": 16.1}, "LDA against r²SCAN+rVV10": {"on_each_member's_sign": {"agree": 6, "disagree": 0}, "on_each_pair's_order": {"agree": 12, "disagree": 0, "too_close_to_tell": 3}, "mean_difference": -1.72, "mean_absolute_difference_as_percent_of_the_mean_size": 3.1, "mean_absolute_difference_in_changes_between_members_as_percent_of_their_mean_size": 15.6}, "HSE06 against r²SCAN+rVV10": {"on_each_member's_sign": {"agree": 6, "disagree": 0}, "on_each_pair's_order": {"agree": 13, "disagree": 0, "too_close_to_tell": 2}, "mean_difference": -4.17, "mean_absolute_difference_as_percent_of_the_mean_size": 6.5, "mean_absolute_difference_in_changes_between_members_as_percent_of_their_mean_size": 7.1}}}, {"quantity": "the polarisation that reverses by the layered hexagonal structure, in μC/cm²", "methods_and_checks": ["DFT, from structures that the learned potential PET-MAD proposed. Each semilocal functional has its own relaxations, and any other method is a single point on those of r²SCAN+rVV10. The nearest checks against measurements follow, for r²SCAN+rVV10. The polarisation, against the remanent one of AlScN, AlBN, AlYN, AlGdN, GaScN and ZnMgO films: 7% off on 15 values (mark 10%); the changes are 37% off; 6 of 6 go the right way. This met our marks."], "members": [{"member": "n = 0 (Al36Sc12N48)", "r²SCAN+rVV10": 116.9, "r²SCAN": 117.3, "PBEsol": 115.6, "LDA": 116.6}, {"member": "n = 1 (Al35Sc12GdN48)", "r²SCAN+rVV10": 116.3, "r²SCAN": 116.5, "PBEsol": 114.8, "LDA": 115.9}, {"member": "n = 2 (Al34Sc12Gd2N48)", "r²SCAN+rVV10": 114.2, "r²SCAN": 114.5, "PBEsol": 112.8, "LDA": 113.7}, {"member": "n = 4 (Al32Sc12Gd4N48)", "r²SCAN+rVV10": 109.8, "r²SCAN": 110.2, "PBEsol": 108.2, "LDA": 109.1}, {"member": "n = 6 (Al30Sc12Gd6N48)", "r²SCAN+rVV10": 104.9, "r²SCAN": 105.5, "PBEsol": 103.1, "LDA": 103.7}, {"member": "n = 8 (Al28Sc12Gd8N48)", "r²SCAN+rVV10": 102.6, "r²SCAN": 103.0, "PBEsol": 100.7, "LDA": 101.3}], "agreement": {"margin": 0.3, "all methods": {"on_each_member's_sign": {"agree": 6, "disagree": 0}, "on_each_pair's_order": {"agree": 15, "disagree": 0}}, "r²SCAN against r²SCAN+rVV10": {"on_each_member's_sign": {"agree": 6, "disagree": 0}, "on_each_pair's_order": {"agree": 15, "disagree": 0}, "mean_difference": 0.383, "mean_absolute_difference_as_percent_of_the_mean_size": 0.3, "mean_absolute_difference_in_changes_between_members_as_percent_of_their_mean_size": 2.1}, "PBEsol against r²SCAN+rVV10": {"on_each_member's_sign": {"agree": 6, "disagree": 0}, "on_each_pair's_order": {"agree": 15, "disagree": 0}, "mean_difference": -1.58, "mean_absolute_difference_as_percent_of_the_mean_size": 1.4, "mean_absolute_difference_in_changes_between_members_as_percent_of_their_mean_size": 3.9}, "LDA against r²SCAN+rVV10": {"on_each_member's_sign": {"agree": 6, "disagree": 0}, "on_each_pair's_order": {"agree": 15, "disagree": 0}, "mean_difference": -0.733, "mean_absolute_difference_as_percent_of_the_mean_size": 0.7, "mean_absolute_difference_in_changes_between_members_as_percent_of_their_mean_size": 6.9}}}]}